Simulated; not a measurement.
{"formula": "Au7InAl2", "space_group": "I4/mmm", "property": "optical response and colour of a metal", "method": {"name": "r²SCAN", "program": "dft", "known_error": "In our tests on 21 metals, its reflectance near 633 nm missed the measured one by 4 percentage points in the median, but by 19 to 28 in copper, TiN and AuAl₂, and in an earlier test by 38 in VN."}, "notes": ["The spectrum is that of independent particles, without local fields or spin–orbit coupling. The free electrons' damping isn't calculated, but taken as 0.1 eV. The transitions between bands are smeared by 0.1 eV, and their lifetimes, which would smooth peaks and dips, are left out.", "A reflectance is a flat surface's at normal incidence, and the colour is that of its mirror reflection in daylight. They and ε are means over polarisations. The film is free-standing and has that mean ε, and the sunlight is AM1.5G. The sphere is far smaller than the wavelength, and a value for a range is a mean over photon energy.", "r²SCAN puts the filled d bands of Au too high, so any transitions from them begin too low, in a true metal by some tenths of an eV.", "The lowest plasmon is taken as the first energy at which ε₁ rises through zero with an ε₂ under 2, or under 5 if that zero is sharp."], "values": {"unscreened_plasma_energy_of_free_electrons_eV": 6.91, "least_unscreened_plasma_energy_over_polarisations_eV": 4.77, "polarisation_of_plasmon_and_onset": "across c", "lowest_plasmon_eV": null, "interband_onset_eV": null, "reflectance_percent": {"450 nm": 74, "550 nm": 75, "633 nm": 81, "650 nm": 82}, "permittivity_at_633_nm": {"ε1": -20, "ε2": 12}, "interband_ε2": {"0.5 eV": 175, "0.75 eV": 99, "1 eV": 48, "1.25 eV": 26, "1.5 eV": 16, "2 eV": 11, "3 eV": 5.8, "5 eV": 4.3}, "plasmonic_quality_−ε1/ε2_at_633_nm": 1.7, "colour_CIELAB": {"L*": 90, "a*": 2, "b*": 2, "C*": 3}, "sunlight_absorbed_by_an_opaque_piece_percent": 18, "daylight_through_a_10_nm_film_percent": 28, "width_of_hyperbolic_range_eV": 0.0, "absorption_of_a_small_sphere_in_water_um2_per_um3": {"400 to 700 nm": 17, "700 to 1350 nm": 1.6}, "mean_interband_ε2_from_800_to_2500_nm": 65}, "structure": {"cell": {"a": 4.341, "c": 19.502}, "sites": [["Au", "2a", 0, 0, 0], ["Au", "4d", 0, 0.5, 0.25], ["Au", "8g", 0, 0.5, 0.1018], ["In", "2b", 0, 0, 0.5], ["Al", "4e", 0, 0, 0.1744]], "relaxed_in": "r²SCAN", "starting_structure": "a calculated one from the Alexandria database"}, "ground_state": {"method": "r²SCAN", "program": "dft", "energy_above_hull_meV_per_atom": 11, "magnetic_order": "none"}, "notes_on_the_results": {"notes": ["The free electrons' plasma energy is 6.91 eV (7.8 across c and 4.8 along c). The plasmon is given for light polarised across c, where the crystal conducts best. That polarisation's ε₁ first rises through zero at 7.70 eV, but with an ε₂ of 3.1 that is too damped to count as a plasmon. With such a loss a zero counts only if its width is under a fifth of its energy, and this one's width is more than that energy. That polarisation has no plasmon up to 22 eV.", "Up to 8 eV, the mean ε₂ of the transitions between bands has a local peak of 177 at 0.5 eV. For light polarised across c, the ε₂ of the transitions between bands is already over 1 at 0.3 eV, the lowest energy that is looked at, so no onset is given.", "The absorption of a small sphere of it in water has no strong, clear peak between 0.5 and 5 eV, but rises to 95 μm² per μm³ by 5 eV. The sphere's plasmon needs ε₁ near −3.5 and a small ε₂.", "From 7.06 eV to 7.69 eV, ε₁ is negative for one polarisation and positive for another, and that is the widest of several such stretches. But to count as hyperbolic it has to be larger in size than ε₂ in both, and no such range is 0.05 eV wide. Within that stretch it comes nearest at 7.16 eV, where ε is −0.38 + 3.4i across c and 0.08 + 3.2i along c."]}, "run_times": {"this_property": ["r²SCAN single point with independent-particle optics (10 atoms, 400 k-points, 200-point k-mesh for the optics, 134 bands, k·p interpolation between the k-points): 72 s on 4 vCPUs (AMD EPYC)."]}}